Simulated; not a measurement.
{"formula": "ZrTiSe", "space_group": "P4/nmm", "property": "optical response and colour of a metal", "method": {"name": "r²SCAN", "program": "dft", "known_error": "In our tests on 21 metals, its reflectance near 633 nm missed the measured one by 4 percentage points in the median, but by 19 to 28 in copper, TiN and AuAl₂, and in an earlier test by 38 in VN."}, "notes": ["The spectrum is that of independent particles, without local fields or spin–orbit coupling. The free electrons' damping isn't calculated, but taken as 0.1 eV. The transitions between bands are smeared by 0.1 eV, and their lifetimes, which would smooth peaks and dips, are left out.", "A reflectance is a flat surface's at normal incidence, and the colour is that of its mirror reflection in daylight. They and ε are means over polarisations. The film is free-standing and has that mean ε, and the sunlight is AM1.5G. The sphere is far smaller than the wavelength, and a value for a range is a mean over photon energy.", "The lowest plasmon is taken as the first energy at which ε₁ rises through zero with an ε₂ under 2, or under 5 if that zero is sharp. The strongest peak of energy loss can lie far higher. Over 8 eV ε₁ often grazes zero, so the plasmon can be many eV wide, and another zero could have counted. Its energy hasn't been tested against measurement."], "values": {"unscreened_plasma_energy_of_free_electrons_eV": 2.47, "least_unscreened_plasma_energy_over_polarisations_eV": 1.48, "polarisation_of_plasmon_and_onset": "across c", "lowest_plasmon_eV": 18.93, "interband_onset_eV": null, "reflectance_percent": {"450 nm": 44, "550 nm": 49, "633 nm": 48, "650 nm": 48}, "permittivity_at_633_nm": {"ε1": 7.8, "ε2": 19}, "interband_ε2": {"0.5 eV": 31, "0.75 eV": 19, "1 eV": 20, "1.25 eV": 25, "1.5 eV": 19, "2 eV": 19, "3 eV": 12, "5 eV": 8.6}, "colour_CIELAB": {"L*": 75, "a*": -2, "b*": 5, "C*": 5}, "sunlight_absorbed_by_an_opaque_piece_percent": 51, "daylight_through_a_10_nm_film_percent": 25, "width_of_hyperbolic_range_eV": 0.0, "absorption_of_a_small_sphere_in_water_um2_per_um3": {"400 to 700 nm": 15, "700 to 1350 nm": 5.0}, "mean_interband_ε2_from_800_to_2500_nm": 22}, "structure": {"origin_choice": 2, "cell": {"a": 3.658, "c": 8.93}, "sites": [["Zr", "2c", 0.25, 0.25, 0.233], ["Ti", "2c", 0.25, 0.25, 0.5581], ["Se", "2c", 0.25, 0.25, 0.8656]], "relaxed_in": "r²SCAN", "starting_structure": "a calculated one from the Alexandria database"}, "ground_state": {"method": "r²SCAN", "program": "dft", "energy_above_hull_meV_per_atom": 67, "magnetic_order": "none"}, "notes_on_the_results": {"notes": ["The free electrons' plasma energy is 2.47 eV (2.8 across c and 1.5 along c). The plasmon is given for light polarised across c, where the crystal conducts best. That polarisation's ε₁ first rises through zero at 0.78 eV, but with an ε₂ of 20 that is too damped to count as a plasmon. The lowest zero that is sharp, or has little loss, is the plasmon at 18.93 eV.", "Up to 8 eV, the mean ε₂ of the transitions between bands has local peaks of 25 at 1.2 eV, 11 at 5.4 eV and 6.5 at 7.3 eV. For light polarised across c, the ε₂ of the transitions between bands is already over 1 at 0.3 eV, the lowest energy that is looked at, so no onset is given. A clear window, in which it stays under 1 just above the plasmon, is looked for only where the plasmon lies under 5 eV.", "At 633 nm, depending on the polarisation, it reflects 47% across c and 50% along c, a contrast of 3 points.", "The absorption of a small sphere of it in water has no strong, clear peak between 0.5 and 5 eV, but rises to 47 μm² per μm³ by 5 eV. The sphere's plasmon needs ε₁ near −3.5 and a small ε₂.", "From 3.96 eV to 4.77 eV, ε₁ is negative for one polarisation and positive for another, and that is the widest of several such stretches. But to count as hyperbolic it has to be larger in size than ε₂ in both, and no such range is 0.05 eV wide. Within that stretch it comes nearest at 4.16 eV, where ε is 2.3 + 9.8i across c and −4.0 + 12i along c."]}, "run_times": {"this_property": ["r²SCAN single point with independent-particle optics (6 atoms, 486 k-points, 97 bands, k·p interpolation between the k-points): 55 s on 4 vCPUs (Intel Xeon)."]}}